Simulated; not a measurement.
{"title": "H(g) + F* → HF(g), at a surface C atom on otherwise H-covered 4H-SiC(000-1)", "sort": "abstraction by a radical", "process": "epitaxy on 4H-SiC from the vapour, or its doping, pretreatment or contamination", "equation": "H(g) + F* → HF(g)", "surface": "H-covered 4H-SiC(000-1): the face that ends in C. Each dangling bond bears H, except at the reacting site. The site is two neighbouring top atoms (C and C), of which the first bears F and the second H. The step takes place at the first of those two atoms. In the equation, * marks a group on the surface.", "molecules": ["atomic hydrogen"], "series": [{"series": "abstraction by a radical, as the reaction changes (crystal: 4H-SiC; face: (000-1); cover of the other sites: H; other atom's group: H; at a surface C atom)", "what_changes": "the reaction", "here": "H(g) + F* → HF(g)"}, {"series": "abstraction by a radical, as the face changes (reaction: H(g) + F* → HF(g); crystal: 4H-SiC; cover of the other sites: H; other atom's group: H)", "what_changes": "the face", "here": "(000-1), at a surface C atom"}], "method": {"slab": "The slab has 8 atomic layers, and was built at the bulk's r²SCAN+rVV10 lattice constants. Its lowest two layers are held, as is the underside's ending of H. The top's reconstruction and cover were chosen, and weren't tested against others. For this record DFT relaxed all but the 36 held atoms of the slab's 120 (Si₄₈C₄₈H₂₃F), in a periodic cell of 10.65 by 10.65 Å at 120° (0.98 nm²) that is 27.5 Å high. Any DFT that went into making the slab beforehand, as for its lattice constants, was done in our DFT code, another plane-wave PAW code.", "dft": "Plane-wave PAW DFT in VASP 6.6.1, with a cutoff of 500 eV, a 2×2 mesh of k-points shifted from Γ by 0.5 and 0.5 of a step, Gaussian smearing of 0.02 eV and a dipole correction. Each gas is one molecule in a box, at the same cutoff. The PAW datasets are VASP's C_GW_new, F_GW_new, H_GW and Si, whose projectors are applied in real space on slabs. Structures were converged on r²SCAN+rVV10's own forces, to 0.03 eV/Å unless a doubt says otherwise, by our optimiser, in which a learned potential only chooses the next point. Each energy is then a single point from a fresh start, with its total moment held at a whole number. Where a closed shell on a slab had orbitals that polarise easily, or a narrow gap, a start with opposed moments was tried too, and a triplet if that won, if the gap was narrow or, in r²SCAN+rVV10, if one atom had filled and empty levels close together. A molecule with a small gap was tried at other total moments. Other methods began from r²SCAN+rVV10's moments, and on a slab kept an open shell's total. The lowest state is given, and that search can miss a lower one. The values in HSE06-D3(BJ), rev-vdW-DF2 and RPBE are such single points on r²SCAN+rVV10's structures, and not those methods' own minima or saddles. RPBE has no dispersion term, so can put a state that dispersion binds, as it does a large adsorbed molecule, far too high. Short launches in RPBE start each run, seed its spins, and print the charges of r²SCAN+rVV10's orbitals, which they then hold still. Their energies and forces, of which VASP can warn, aren't used.", "search": "Paths were searched with the potential PET-MAD (PET-MAD-S 1.6, learned from r²SCAN without spin), with D3(BJ) added. From 1 choice of reacting atoms it relaxed 96 poses with the bonds half made, tried to climb from 2 of them to saddles, and drove the bonds from 10 other starts, and found 4 paths, repeats included. One of the lowest paths was then tried in DFT. Each saddle has a negative curvature in DFT, and was followed down on both sides. A lower path, or another reaction altogether, may exist. Any barrier between the gas and the path's start wasn't searched for in DFT.", "clusters": "A value “on a cluster” is the slab's in HSE06-D3(BJ), plus the named method's less HSE06-D3(BJ)'s on CH10FSi3, which is cut from each structure around the reacting atoms, with H on its 9 cut bonds. A gas is its own cluster. Those runs are PySCF's, all-electron and scalar-relativistic (X2C), with density fitting and no counterpoise correction. The functionals are in x2c-TZVPPall with added diffuse functions, and the VV10 and rVV10 terms are evaluated on densities that were converged without them. CCSD(T) is on restricted Hartree–Fock orbitals in x2c-TZVPPall, with a frozen core, and without the empty natural orbitals that MP2 and HSE06 hardly fill. MP2 adds those orbitals and the step to x2c-QZVPPall with diffuse functions, without extrapolating. Whatever the cluster leaves out, such as most of a molecule's binding by dispersion, stays the hybrid's. As a test of the cut, the change from r²SCAN+rVV10 to HSE06-D3(BJ) in the barrier differs by 0.04 eV between cluster and slab, or 9% of that value. In six other cases, ωB97M-V's values on a cluster lay a mean 0.07 eV (6%) from its values on the whole slab in our DFT code, mostly binding more, and 0.19 eV (25%) for one adsorption.", "zero_point_terms": "They are harmonic, from the vibrations of 6 atoms at and around the reacting bonds, with all the others held. Each is for r²SCAN+rVV10's own states, and needn't suit a method whose value is between others. DFT's are from central differences of 0.03 Å, which soften the turning of an X–H, so that a free H₂'s or HF's reads up to about 200i cm⁻¹. "}, "known_errors": ["This sort of step missed our check against measurements. Against 3 measured activation energies for an H atom to take hydrogen from silicon or diamond, with zero-point terms added and the lowest of our mechanisms for each, r²SCAN+rVV10 was off by 0.15 eV on average (131% of their mean size), and too low in each. Most of that error is diamond's, as silicon has almost no barrier. These checks, and any counts of repeated searches, are from calculations in our DFT code, another code. On our DFT code's structures for 81 cases, VASP's barriers and energies differed from that code's by a mean 0.016 eV in r²SCAN+rVV10 (1.4% of their mean size), by 0.009 eV or less in HSE06-D3(BJ) and RPBE (under 1%), and by 0.031 eV in rev-vdW-DF2 (3%). In the 38 quickest of 64 cases that were repeated whole, r²SCAN+rVV10's values differed by a median 0.013 eV (1%). But three of those searches ended with another path or site, and had values up to fourfold, or 1.5 eV, apart.", "In 94 random steps of this kind, a second search with two to four times the tries found a path more than 0.1 eV lower, or one with no barrier, in 6, where barriers averaged 1.0 eV. Six slower ones hadn't ended, and neither search can find a mechanism that wasn't among its routes.", "In our DFT code, a finer k-mesh moved barriers and reaction energies by under 0.01 eV on average (under 1%), and by 0.17 eV at most.", "Energies are electronic ones, extrapolated to no smearing, with no zero-point, thermal or entropy terms and no spin–orbit coupling. They hold for this slab and coverage, and the slab's size wasn't varied for this case."], "reacting_bonds": {"site_and_mechanism": "the radical bonds to the F atom", "bonds_to_form": ["H121–F119"], "bonds_to_break": ["C6–F119"]}, "outcome": "One saddle was found on the path.", "values": [{"quantity": "barrier", "definition": "The energy of the saddle less that of the path's start.", "eV": {"r²SCAN+rVV10": 0.45, "CCSD(T) on a cluster": 0.8, "HSE06-D3(BJ)": 0.64, "rev-vdW-DF2": 0.36, "RPBE": 0.4, "ωB97M-V on a cluster": 0.77}, "agreement": "The slab's 3 methods with dispersion span 0.28 eV, or 62% of r²SCAN+rVV10's value.", "zero_point_term_to_add_eV": {"r²SCAN+rVV10": -0.02}}, {"quantity": "saddle's energy from the gas", "definition": "The energy of the saddle less that of the reactants apart. It's negative where the saddle lies below the gas's level.", "eV": {"r²SCAN+rVV10": 0.38, "CCSD(T) on a cluster": 0.78, "HSE06-D3(BJ)": 0.61, "rev-vdW-DF2": 0.27, "RPBE": 0.46, "ωB97M-V on a cluster": 0.76}, "agreement": "The slab's 3 methods with dispersion agree on the sign, and span 0.34 eV, or 89% of r²SCAN+rVV10's value. RPBE, without dispersion, has the same sign as r²SCAN+rVV10.", "zero_point_term_to_add_eV": {"r²SCAN+rVV10": 0.01}}, {"quantity": "reverse barrier", "definition": "The energy of the saddle less that of the path's end.", "eV": {"r²SCAN+rVV10": 2.48, "CCSD(T) on a cluster": 2.8, "HSE06-D3(BJ)": 2.65, "rev-vdW-DF2": 2.34, "RPBE": 2.5, "ωB97M-V on a cluster": 2.69}, "agreement": "The slab's 3 methods with dispersion span 0.31 eV, or 13% of r²SCAN+rVV10's value.", "zero_point_term_to_add_eV": {"r²SCAN+rVV10": -0.2}}, {"quantity": "largest rise", "definition": "Each method's own largest rise from one state to a later one, between the reactants and the products, among the states that it calculated. In r²SCAN+rVV10 it's from the path's end to the products apart.", "eV": {"r²SCAN+rVV10": 0.46, "CCSD(T) on a cluster": 0.8, "HSE06-D3(BJ)": 0.64, "rev-vdW-DF2": 0.48, "RPBE": 0.46, "ωB97M-V on a cluster": 0.77}, "agreement": "The slab's 3 methods with dispersion span 0.18 eV, or 39% of r²SCAN+rVV10's value.", "zero_point_term_to_add_eV": {"r²SCAN+rVV10": -0.03}}, {"quantity": "adsorption energy", "definition": "The energy of the path's start less that of the reactants apart. It's negative where the gas binds, before it reacts. Only places near the reacting sites were searched.", "eV": {"r²SCAN+rVV10": -0.08, "CCSD(T) on a cluster": -0.02, "HSE06-D3(BJ)": -0.03, "rev-vdW-DF2": -0.09, "RPBE": 0.06, "ωB97M-V on a cluster": -0.01}, "agreement": "The slab's 3 methods with dispersion agree on the sign, and span 0.06 eV. RPBE, without dispersion, has the opposite sign to r²SCAN+rVV10.", "zero_point_term_to_add_eV": {"r²SCAN+rVV10": 0.03}}, {"quantity": "reaction energy", "definition": "The energy of the products apart less that of the reactants apart. It's negative where the step releases energy. The surface after was relaxed from this path's end, and may not be in its lowest form.", "eV": {"r²SCAN+rVV10": -1.64, "CCSD(T) on a cluster": -1.69, "HSE06-D3(BJ)": -1.62, "rev-vdW-DF2": -1.58, "RPBE": -1.76, "ωB97M-V on a cluster": -1.57}, "agreement": "The slab's 3 methods with dispersion agree on the sign, and span 0.06 eV, or 4% of r²SCAN+rVV10's value. RPBE, without dispersion, has the same sign as r²SCAN+rVV10.", "zero_point_term_to_add_eV": {"r²SCAN+rVV10": 0.18}}, {"quantity": "reaction energy before anything leaves", "definition": "The energy of the path's end less that of the reactants apart.", "eV": {"r²SCAN+rVV10": -2.1, "CCSD(T) on a cluster": -2.02, "HSE06-D3(BJ)": -2.04, "rev-vdW-DF2": -2.06, "RPBE": -2.04, "ωB97M-V on a cluster": -1.93}, "agreement": "The slab's 3 methods with dispersion agree on the sign, and span 0.06 eV, or 3% of r²SCAN+rVV10's value. RPBE, without dispersion, has the same sign as r²SCAN+rVV10.", "zero_point_term_to_add_eV": {"r²SCAN+rVV10": 0.21}}, {"quantity": "desorption energy of what leaves", "definition": "The energy of the products apart less that of the path's end. It includes the surface's relaxation afterwards, and no barrier to it was searched for.", "eV": {"r²SCAN+rVV10": 0.46, "CCSD(T) on a cluster": 0.33, "HSE06-D3(BJ)": 0.41, "rev-vdW-DF2": 0.48, "RPBE": 0.27, "ωB97M-V on a cluster": 0.37}, "agreement": "The slab's 3 methods with dispersion agree on the sign, and span 0.07 eV, or 15% of r²SCAN+rVV10's value. RPBE, without dispersion, has the same sign as r²SCAN+rVV10.", "zero_point_term_to_add_eV": {"r²SCAN+rVV10": -0.03}}], "rate_constants": {"about": "log₁₀ of rates in s⁻¹ over one saddle at one site, by harmonic transition-state theory. Each takes its method's energies, and r²SCAN+rVV10's quantum vibrations of the atoms that the zero-point terms cover, with those under 50 cm⁻¹ raised to that. The spread is that of the methods with dispersion. It isn't the whole error, since tunnelling, other paths, anharmonic motion and the other atoms' entropy are left out. None is given where a barrier is too low for the theory, or from a molecule that the method binds by under 3kT. They haven't been checked against measurements, and aren't rates of growth or etching.", "tables": [{"of": "From the gas over the saddle. It's for a free site and an ideal gas at 1 Torr, and holds while adsorbed molecules mostly desorb again. None is given where they would mostly fill the site.", "rates": [{"celsius": 1100, "log10_per_second": {"r²SCAN+rVV10": 4.7, "CCSD(T) on a cluster": 3.3, "HSE06-D3(BJ)": 3.9, "rev-vdW-DF2": 5.1, "RPBE": 4.4, "ωB97M-V on a cluster": 3.3}, "spread_in_decades": 1.8}, {"celsius": 1350, "log10_per_second": {"r²SCAN+rVV10": 5.0, "CCSD(T) on a cluster": 3.7, "HSE06-D3(BJ)": 4.3, "rev-vdW-DF2": 5.3, "RPBE": 4.7, "ωB97M-V on a cluster": 3.8}, "spread_in_decades": 1.6}, {"celsius": 1600, "log10_per_second": {"r²SCAN+rVV10": 5.2, "CCSD(T) on a cluster": 4.1, "HSE06-D3(BJ)": 4.6, "rev-vdW-DF2": null, "RPBE": 4.9, "ωB97M-V on a cluster": 4.1}}]}, {"of": "Backwards from the path's end over the saddle. The molecule can desorb instead, so this doesn't rank gases by how readily they react.", "rates": [{"celsius": 1100, "log10_per_second": {"r²SCAN+rVV10": 4.7, "CCSD(T) on a cluster": null, "HSE06-D3(BJ)": 4.1, "rev-vdW-DF2": 5.2, "RPBE": null, "ωB97M-V on a cluster": null}}, {"celsius": 1350, "log10_per_second": {"r²SCAN+rVV10": 6.1, "CCSD(T) on a cluster": null, "HSE06-D3(BJ)": null, "rev-vdW-DF2": 6.5, "RPBE": null, "ωB97M-V on a cluster": null}}]}]}, "notes": ["HSE06-D3(BJ)'s exact exchange is on VASP's coarser grid (PRECFOCK = Fast). "], "states": {"about": "All of these are r²SCAN+rVV10's, unless a key names another method. An atom's number is its place in the cell, and a bonded neighbour is any atom within about 1.3 times the sum of the covalent radii, which at a saddle can be a mere contact. Energies count from the surface before the step, with any arriving gas far away. An imaginary wavenumber is from DFT's curvature along a direction that the optimiser's model gave, so its size is roughly a lower limit. Stiff vibrations are the harmonic ones above 1300 cm⁻¹, of the atoms around the reacting bonds alone. An atom's moment is that within its Voronoi cell. A slab's gap and edges are those of the whole thin slab at its k-points, surface states and underside included, so they aren't the material's own. Those points omit Γ, so they can overstate even the slab's gap, and serve only to compare states. Where a molecule has no bound empty level, its LUMO is a state of its box. The dipole is the whole cell's, and is positive where its positive end is on top. Bader's charges are from VASP's smooth valence density, in basins that critic2 found, and in tests lay up to 0.23 e from those of our DFT code (about 6% of Si's, and 10% of H's). ", "in_order": [{"state": "the surface before the step", "is": "a minimum", "lengths_Å": {"C6–F119": 1.46}, "bonded_neighbours_Å": {"C6": "F119 1.46, Si20 1.89, Si17 1.89, Si16 1.89", "F119": "C6 1.46"}, "bader_charges_e": {"C6": -1.52, "F119": -0.65}, "gap_eV": {"r²SCAN+rVV10": 3.18, "HSE06-D3(BJ)": 3.76}, "band_edges_from_the_vacuum_eV": {"r²SCAN+rVV10": {"highest_filled": -4.59, "lowest_empty": -1.41}, "HSE06-D3(BJ)": {"highest_filled": -4.99, "lowest_empty": -1.22}}, "dipole_e_Å": 0.89}, {"state": "the arriving gas", "is": "an atom of H", "bonded_neighbours_Å": {"H121": "none"}, "bader_charges_e": {"H121": 0.0}, "moments_muB": {"molecule": 1.0, "H121": 1.0}}, {"state": "the path's start", "is": "a minimum", "energy_eV": -0.08, "lengths_Å": {"H121–F119": 2.91, "C6–F119": 1.46}, "bonded_neighbours_Å": {"C6": "F119 1.46, Si16 1.89, Si20 1.89, Si17 1.89", "F119": "C6 1.46", "H121": "none"}, "bader_charges_e": {"C6": -1.51, "F119": -0.65, "H121": 0.0}, "moments_muB": {"cell": 1.0, "H121": 0.93}, "gap_eV": {"r²SCAN+rVV10": 1.84, "HSE06-D3(BJ)": 3.36}, "dipole_e_Å": 0.86}, {"state": "the saddle", "is": "a saddle", "energy_eV": 0.38, "lengths_Å": {"H121–F119": 1.38, "C6–F119": 1.68}, "angles_deg": {"C6–F119–H121": 179}, "imaginary_wavenumber_per_cm": 1124, "bonded_neighbours_Å": {"C6": "F119 1.68, Si20 1.87, Si17 1.87, Si16 1.87", "F119": "C6 1.68", "H121": "none"}, "bader_charges_e": {"C6": -1.76, "F119": -0.59, "H121": 0.12}, "moments_muB": {"cell": 1.0, "H121": 0.71, "C6": 0.22}, "gap_eV": {"r²SCAN+rVV10": 2.21, "HSE06-D3(BJ)": 2.89}, "dipole_e_Å": 0.78}, {"state": "the path's end", "is": "a minimum", "energy_eV": -2.1, "lengths_Å": {"H121–F119": 0.96, "C6–F119": 2.75}, "stiff_vibrations_per_cm": [3235], "bonded_neighbours_Å": {"C6": "Si20 1.85, Si16 1.85, Si17 1.85", "F119": "H121 0.96", "H121": "F119 0.96"}, "bader_charges_e": {"C6": -2.23, "F119": -0.8, "H121": 0.72}, "moments_muB": {"cell": 1.0, "C6": 0.55, "H121": 0.12}, "gap_eV": {"r²SCAN+rVV10": 0.72, "HSE06-D3(BJ)": 1.32}, "dipole_e_Å": 0.65}, {"state": "the surface after the step", "is": "a minimum", "bonded_neighbours_Å": {"C6": "Si20 1.84, Si17 1.84, Si16 1.84"}, "bader_charges_e": {"C6": -2.21}, "moments_muB": {"cell": 1.0, "C6": 0.74}, "gap_eV": {"r²SCAN+rVV10": 1.29, "HSE06-D3(BJ)": 1.95}, "band_edges_from_the_vacuum_eV": {"r²SCAN+rVV10": {"highest_filled": -4.28, "lowest_empty": -2.99}, "HSE06-D3(BJ)": {"highest_filled": -4.64, "lowest_empty": -2.69}}, "dipole_e_Å": 1.05}, {"state": "the leaving gas", "is": "a molecule of HF", "lengths_Å": {"H121–F119": 0.92}, "stiff_vibrations_per_cm": [4050], "bonded_neighbours_Å": {"F119": "H121 0.92", "H121": "F119 0.92"}, "bader_charges_e": {"F119": -0.76, "H121": 0.76}, "homo_lumo_gap_eV": {"r²SCAN+rVV10": 9.72, "HSE06-D3(BJ)": 10.73}}]}, "structures": {"about": "Positions in Å of the reacting groups and the atoms that hold them, with the vacuum along +z. The slab is periodic in its plane, so two bonded atoms may be printed a cell apart. The minima and saddles are r²SCAN+rVV10's.", "the path's start": "C6 3.55 3.07 15.61; Si16 4.45 1.52 15.03; Si17 1.75 3.08 15.03; Si20 4.45 4.63 15.03; F119 3.55 3.07 17.07; H121 2.18 0.88 18.41", "the saddle": "C6 3.55 3.07 15.53; Si16 4.45 1.51 15.04; Si17 1.75 3.08 15.04; Si20 4.45 4.64 15.04; F119 3.55 3.07 17.21; H121 3.54 3.04 18.59", "the path's end": "C6 3.55 3.08 15.48; Si16 4.45 1.52 15.05; Si17 1.75 3.08 15.05; Si20 4.45 4.63 15.05; F119 3.39 2.88 18.21; H121 3.46 2.97 17.26"}, "run_times": ["relaxations with the learned potential PET-MAD and D3(BJ) (120 atoms): 36 s on 8 vCPUs (AMD EPYC).", "search for the step's paths with the learned potential PET-MAD and D3(BJ) (121 atoms): 2,632 s on 16 vCPUs (AMD EPYC).", "single points of a molecule or a capped cluster in HSE06-D3(BJ), ωB97M-V, r²SCAN+rVV10, in a triple-zeta basis, in PySCF, 7 runs (1 to 15 atoms): 4 to 214 s each on 8 vCPUs (Intel Xeon).", "CCSD(T) of a molecule or a capped cluster in a triple-zeta basis, with MP2 in a quadruple-zeta one, in PySCF, 3 runs (1 to 14 atoms): 3 to 83 s each on 8 vCPUs (Intel Xeon).", "CCSD(T) of a molecule or a capped cluster in a triple-zeta basis, with MP2 in a quadruple-zeta one, in PySCF, 4 runs (13 to 15 atoms): 167 to 790 s each on 16 vCPUs (AMD EPYC, Intel Xeon)."]}